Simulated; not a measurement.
{"formula": "MgZn2IrO6", "space_group": "R3", "property": "piezoelectric response", "method": {"name": "r²SCAN, from the Berry phases and stresses of strained cells, the Born charges and the vibrations at Γ, at 0 K, with those charges from Berry phases, and with the electronic permittivity in HSE06, in its magnetic order and averaged over that order's domains", "program": "dft", "known_error": "In our tests of r²SCAN on three crystals like wurtzite, d₃₃ was 2 to 20% from the measured one, and a soft crystal's coefficients, or those whose electrons' and atoms' parts largely cancel, can be much further off; none of those tests was on a magnet."}, "notes": ["Perturbation theory here doesn't take r²SCAN with spin, so the electronic permittivity, on which k² and g rest in part, is HSE06's. In our tests HSE06's electronic permittivity was 5% below the measured one in MnO, and 7 to 25% below PBEsol+U's in four oxides.", "The coefficients are the independent ones of one structural domain, in Voigt's notation, with x along a and y in the plane of a and b. e is for a held strain, and d for a free crystal. Both change sign in the inverted crystal.", "The values leave out spin–orbit coupling.", "The remaining notes are on the crystal's structure and ground state.", "With spin–orbit coupling a gap in r²SCAN is usually too narrow, so it needn't be nearer the real one than the gap without.", "The magnetic orders were compared without spin–orbit coupling, which is strong on Ir, and can change which is lowest.", "r²SCAN can choose the wrong magnetic order, or give one to a crystal that really has none."], "caution": "The crystal's structure or ground state is in some doubt; see the notes after the results.", "structure": {"cell": {"a": 5.157, "c": 13.647}, "sites": [["Mg", "3a", 0, 0, 0], ["Zn", "3a", 0, 0, 0.2212], ["Zn", "3a", 0, 0, 0.718], ["Ir", "3a", 0, 0, 0.5046], ["O", "9b", 0.0148, 0.7121, 0.5932], ["O", "9b", 0.0348, 0.3361, 0.0973]], "relaxed_in": "r²SCAN", "starting_structure": "a calculated one from the Alexandria database"}, "values": {"largest_longitudinal_e_C_per_m2": 0.86, "largest_longitudinal_d_pC_per_N": 5.8, "largest_shear_d_pC_per_N": 10.8, "size_of_hydrostatic_d_pC_per_N": 0.5, "largest_longitudinal_g_mV_m_per_N": 30.7, "largest_thickness_coupling_k2_percent": 1.4, "largest_shear_thickness_coupling_k2_percent": 4.3, "largest_clamped_film_e31f_C_per_m2": 1.14, "largest_harvesting_figure_GPa": 7.2, "e_C_per_m2": {"e11": -0.67, "e14": 0.03, "e15": 0.16, "e22": -0.37, "e31": 0.42, "e33": -0.7}, "d_pC_per_N": {"d11": -4.7, "d14": 0.8, "d15": 2.0, "d22": -2.5, "d31": 2.4, "d33": -5.3}, "elastic_constants_GPa": {"C11": 285, "C12": 141, "C13": 113, "C33": 234, "C44": 69.1, "C14": 3.6, "C15": -0.8}}, "ground_state": {"method": "r²SCAN", "program": "dft", "energy_above_hull_meV_per_atom": 53, "magnetic_order": "antiferromagnetic", "kind_of_order_is_decided_in_this_method": false}, "notes_on_the_results": {"notes": ["The longitudinal e is largest in size along (x, y, z) = (0.62, 0.75, 0.23), at +0.86 C/m². Of that, +0.17 comes from the electrons with the atoms held, and +0.69 from the atoms' shifts, to which the vibration at 132 cm⁻¹ (64% Zn and 34% O, by kinetic energy) gives +0.52.", "A plate's most nearly longitudinal thickness vibration has a coupling k² of up to 1.4%, with the plate's normal along (x, y, z) = (0.62, 0.75, 0.23). Along it, the static permittivity with the cell held is 20.5, and the stiffness against stretching is 283 GPa. A shear thickness vibration's k² is up to 4.3%, with the normal along (x, y, z) = (0.15, 0.99, 0.00). Its motion is along (x, y, z) = (0.91, −0.13, 0.39), with an e of 0.77 C/m² in size and a stiffness at zero field of 73.1 GPa. The static permittivity along that normal is 20.0.", "In a film that its substrate holds in the plane, the transverse coefficient e₃₁,f, which is the charge on its faces for a stretch in the plane, is up to 1.14 C/m² in size, with the film's normal along (x, y, z) = (0.64, 0.77, 0.00). With that normal, e₃₁,f is −1.14 C/m² for a stretch along (x, y, z) = (0.77, −0.64, 0.04), against −0.30 for one across that. Of the −1.14, −0.33 comes from the electrons with the atoms held, and −0.81 from the atoms' shifts, to which the vibration at 132 cm⁻¹ (64% Zn and 34% O, by kinetic energy) gives −0.67. The harvesting figure e₃₁,f²/ε is up to 7.2 GPa, with the normal along (x, y, z) = (0.64, 0.77, 0.00), where the film's relative permittivity is 20.3.", "In size, the largest longitudinal d is 5.8 pC/N, along (x, y, z) = (0.62, 0.76, 0.20). The largest voltage coefficient g of a plate with electrodes on its faces, which is d over the free crystal's permittivity, both along its normal, is 30.7 mV m/N, along (x, y, z) = (0.63, 0.76, 0.17). The largest shear coefficient of any cut is 10.8 pC/N in size, with the field along (x, y, z) = (0.17, 0.99, 0.00), and the shear in a plane that contains the field. The hydrostatic coefficient, which is the polarisation that an equal pressure on all sides gives, is 0.5 pC/N in size. For a field along the polar axis, in whichever sense gives the larger result, the least of the three principal strain coefficients is −2.7 pC/N.", "For comparison, the crystal was relaxed again and calculated wholly in PBEsol, with a U of 2.5 eV on Ir. Its volume there is 0.2% smaller. Its gap on the k-mesh is then 0.22 eV. That gives a largest longitudinal e of 1.02 C/m² and d of 7.5 pC/N. That relaxation, and any run in PBEsol with phonons or Berry phases, count in this record's times, but not in its values.", "The remaining notes are on the crystal's structure and ground state.", "The magnetic order is undecided, since the states that were compared may fill their orbitals differently.", "Without a U, the gap in r²SCAN of a compound with moments on an open d shell can be several times too narrow."]}, "run_times": {"this_property": ["r²SCAN finite-difference Γ-point phonons with their ground state (20 atoms, 192 k-points, spin-polarised): 31 min on 16 vCPUs (Intel Xeon).", "r²SCAN single point with Berry-phase polarisation, 74 runs (20 atoms, spin-polarised): from 36 s (245 k-points) to 7.7 min (486 k-points) on 16 vCPUs (Intel Xeon), summing to 98 min.", "HSE06 single point (20 atoms, 36 k-points, spin-polarised): 66 s on 16 vCPUs (Intel Xeon).", "HSE06 DFPT permittivity and Born charges with their ground state (20 atoms, 36 k-points, further k-points of its own for the field's response, spin-polarised): 10 min on 32 vCPUs (Intel Xeon).", "PBEsol+U single point, 12 runs (20 atoms, spin-polarised): from 17 s to 63 s (both of those: 24 k-points, light settings) on 4 vCPUs (Intel Xeon), summing to 7.4 min.", "PBEsol+U single point, 2 runs (20 atoms, 192 k-points, spin-polarised): 30 to 33 s each on 16 vCPUs (Intel Xeon).", "PBEsol+U search for the lowest filling of the orbitals, 2 runs (20 atoms, 12 k-points, spin-polarised, light settings): 9 to 13 s each on 4 vCPUs (Intel Xeon).", "PBEsol+U relaxation (20 atoms, 90 k-points, spin-polarised, 6 steps): 33 s on 16 vCPUs (Intel Xeon).", "PBEsol+U single point with band energies, 2 runs (20 atoms, 192 k-points, spin-polarised): 38 s (bands at 14 k-points) and 2.6 min (bands at 305 k-points) on 16 vCPUs (Intel Xeon).", "PBEsol+U DFPT Γ-point phonons, permittivity and Born charges with their ground state (20 atoms, 192 k-points, further k-points of its own for the field's response, spin-polarised): 9.4 min on 16 vCPUs (Intel Xeon).", "PBEsol+U single point with Berry-phase polarisation, 13 runs (20 atoms, 486 k-points, spin-polarised): 54 to 82 s each on 16 vCPUs (Intel Xeon), summing to 15 min.", "Together these used 48 vCPU-hours."]}}